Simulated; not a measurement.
{"material": "amorphous SiO₂/largely crystalline HfO₂ with an oxide layer of 75% Ti and 25% Yb", "family": "dipole layers between amorphous silica and largely crystalline hafnia", "design": {"dopant": "Ti", "codopant": "Yb", "share": 25}, "added_cations_1e14_per_cm2": {"Ti": 5.44, "Yb": 1.81}, "method": "Learned potentials made this structure. NEP89 quenched the two films, and PET-MAD relaxed them, and then, with every mass set to 25 u, melted the middle of the stack at 5000 K, held it at 3200 K for 4.5 ps, cooled it to 1400 K in 9 ps and then to 100 K, and relaxed it. r²SCAN in VASP at 420 eV (PAW, Γ point, dipole correction) then relaxed it for up to 12 steps, towards 0.12 eV/Å. Atoms tagged 0 stayed where the potentials put them, and those tagged 2 moved as one body. A threshold shift is the vacuum step of a blank, which is the same stack with a layer of HfO₂, less this stack's. The learned potential is poor for open 4f shells, so it melted Lu in place of Yb, and only the DFT relaxation tells the two apart. There Yb is trivalent, with its 4f electrons held in the core, so their levels are left out of the gap. Our DFT code has no PAW file of Eu, Gd or Yb with 4f in the core, so VASP calculated these cells. The undoped ones are our DFT code's.", "check_against_measurements": "This method missed its check: for six elements, differences between mean shifts were 0.32 V off, where 0.25 was allowed and predicting no change gives 0.44. That supports a large change's direction, and not its size. The other quantities are unchecked. Measured with Ti alone, in other stacks: about +0.25 V for 1 nm of its oxide (Maeng et al., Applied Physics Letters 96, 082905, 2010). No measured shift was compared for Yb.", "limits": "There is no silicon channel, gate metal or fixed charge, and the layer was put at the interface by hand. The potentials have no explicit long-range electrostatics. PET-MAD's energies favour large dipoles more than r²SCAN's do, so it probably exaggerates differences between layers. The slab's free faces can set its gap. The melt's height is fixed by an assumed volume for each oxide, which the added thickness mostly repeats.", "note": "This is one small glass. Its step scatters from glass to glass by 0.6 to 1.2 V, depending on the layer, so only the mean of many is a prediction. A state's shares are of its weight inside VASP's PAW spheres, and another division would give other shares.", "zero_of_the_shifts": "The blank only adds HfO₂ to HfO₂, which should shift nothing, yet its vacuum step lies 0.26 ± 0.05 V from that of the stack with no layer, for an unknown cause. So the zero of these shifts is unsure by about that much, and those from the blank were mostly more negative than the measured ones. This layer's mean shift is negative from the blank and positive from the stack with no layer, so the calculation doesn't show which way it moves a threshold.", "threshold_shift_of_all_cells_V": {"mean": -0.087, "standard_error": 0.07, "cells": 126, "mean_from_the_stack_with_no_layer": 0.182}, "r2SCAN": {"vacuum_step_hafnia_less_silica_eV": 0.0, "slab_gap_eV": 2.7, "highest_filled_state_shares": {"O": 0.92, "Si": 0.0, "Hf": 0.06, "Ti": 0.01, "Yb": 0.01}, "lowest_empty_state_shares": {"O": 0.07, "Si": 0.0, "Hf": 0.03, "Ti": 0.9, "Yb": 0.0}, "threshold_shift_V": -1.29, "largest_force_left_eV_per_angstrom": 0.08, "dopants": {"Ti": {"effective_coordination_number": 4.48, "oxygen_bond_angstrom": 1.896, "share_of_its_oxygens_on_Si": 0.3, "share_of_its_oxygens_on_Hf": 0.74}, "Yb": {"effective_coordination_number": 5.03, "oxygen_bond_angstrom": 2.184, "share_of_its_oxygens_on_Si": 0.64, "share_of_its_oxygens_on_Hf": 0.45}}, "Si_O_Si_bridges": 39, "oxygens_on_one_Si": 18, "O_O_bonds": 0}, "structure_from_the_learned_potentials": {"cell_angstrom": [10.5, 10.5, 29.0], "elements": "O Si O Si O O O Si Si Si Si O O O O O O O Si O O O O O O O O Si Si O O O Si Si Si Si O O O O O Si O Si Si O O Si O O O Si Si Si O O Si O O O O O O O O O O Si Si O O Si O O O Hf Hf O O O O Hf Hf O O Hf O O O Hf Hf O Hf O O O O O O Hf Hf Hf O Hf Hf O O O O O O O O O Hf Hf Hf O O O O Hf Hf O O O Hf O O Hf O Hf Hf O Hf O O O O Hf O O O O O Ti O Ti O Yb O O O O O O O O Ti O Ti Ti Ti O O O Yb", "tags": "00011100100010000111001100100010110000110000111000011111110011111011111012211122112222122111112111222211121111111112222122222211112121212212222211111111111111111111111", "positions_angstrom": [[5.39, 8.342, 5.78], [2.246, 3.444, 5.864], [2.34, 6.485, 7.848], [3.769, 8.236, 11.08], [8.896, 5.242, 10.539], [3.298, 5.168, 18.418], [1.194, 2.421, 5.146], [0.856, 8.887, 6.362], [7.566, 4.497, 10.064], [4.861, 2.137, 6.478], [2.404, 6.354, 6.219], [0.125, 1.775, 7.471], [7.725, 1.186, 12.805], [1.341, 10.381, 5.925], [5.27, 7.155, 8.095], [6.27, 3.005, 6.49], [5.158, 4.375, 8.339], [3.038, 3.814, 9.819], [0.28, 0.647, 10.635], [4.233, 6.828, 11.736], [3.773, 2.955, 5.571], [7.704, 4.504, 8.374], [4.094, 5.482, 14.815], [3.43, 2.821, 16.235], [3.962, 6.274, 5.85], [1.108, 8.76, 7.96], [2.537, 8.019, 10.038], [6.443, 4.4, 7.343], [5.823, 9.786, 6.394], [7.312, 9.922, 5.805], [7.558, 0.383, 10.306], [1.628, 7.661, 5.624], [5.307, 5.625, 11.908], [4.018, 4.07, 13.979], [0.986, 2.712, 8.451], [5.941, 8.342, 8.951], [6.418, 5.698, 6.351], [5.719, 9.681, 8.022], [3.356, 1.495, 11.684], [9.925, 7.983, 15.865], [4.353, 1.982, 8.03], [0.433, 1.247, 5.968], [5.031, 0.62, 5.92], [8.786, 10.09, 6.357], [8.052, 1.602, 11.276], [1.824, 6.409, 16.257], [2.483, 0.767, 14.028], [1.553, 7.498, 8.861], [9.752, 8.802, 6.094], [9.444, 0.815, 5.506], [1.853, 4.984, 5.529], [8.383, 8.093, 15.403], [10.487, 5.159, 10.183], [3.219, 3.561, 17.771], [9.94, 9.842, 10.09], [7.972, 8.977, 14.132], [2.683, 0.295, 12.464], [5.101, 8.664, 10.27], [0.121, 3.906, 9.098], [8.699, 10.322, 7.973], [7.549, 8.396, 9.341], [6.231, 5.308, 10.596], [4.269, 4.402, 12.335], [0.351, 6.602, 9.469], [1.269, 1.609, 9.67], [2.088, 3.343, 7.463], [0.86, 4.806, 11.445], [8.421, 9.802, 9.46], [3.99, 3.384, 8.716], [2.515, 3.505, 13.883], [7.419, 2.992, 10.691], [5.295, 6.881, 6.494], [1.924, 8.819, 15.065], [7.803, 0.477, 23.85], [7.475, 9.227, 22.036], [2.052, 7.09, 18.359], [5.043, 1.611, 19.121], [6.036, 4.142, 20.099], [10.244, 0.482, 23.799], [4.946, 9.233, 21.84], [8.09, 6.496, 15.236], [6.111, 5.989, 15.106], [1.112, 3.977, 22.325], [2.552, 3.975, 23.852], [4.993, 7.481, 23.798], [8.949, 5.727, 23.425], [6.052, 6.114, 18.11], [7.803, 3.977, 23.854], [2.226, 2.227, 22.037], [8.28, 1.673, 19.742], [4.867, 5.724, 19.688], [4.985, 0.708, 17.278], [5.741, 2.297, 16.042], [3.593, 7.463, 19.739], [2.553, 0.476, 23.851], [5.14, 2.968, 14.289], [6.464, 0.701, 20.257], [8.705, 10.222, 19.337], [7.475, 2.228, 22.038], [3.697, 5.726, 23.426], [3.698, 9.225, 23.425], [6.362, 3.978, 22.326], [3.44, 8.205, 17.175], [9.792, 5.585, 19.787], [7.393, 7.694, 18.646], [2.225, 9.227, 22.037], [3.194, 2.544, 19.165], [6.07, 0.083, 15.191], [9.899, 1.844, 18.445], [0.816, 4.074, 20.265], [1.151, 0.818, 16.462], [5.776, 9.039, 18.39], [3.86, 0.001, 19.652], [5.161, 7.842, 15.425], [1.14, 2.366, 19.354], [1.112, 0.477, 22.326], [8.949, 2.227, 23.427], [10.244, 3.982, 23.795], [10.198, 2.234, 21.841], [0.818, 8.859, 17.896], [7.804, 7.477, 23.851], [1.113, 7.477, 22.323], [8.948, 9.227, 23.426], [2.553, 7.475, 23.849], [10.197, 9.236, 21.84], [10.196, 5.736, 21.84], [10.364, 9.239, 19.729], [0.486, 5.829, 18.252], [8.482, 6.038, 18.029], [7.254, 4.31, 18.078], [2.225, 5.725, 22.037], [9.66, 2.041, 16.4], [6.362, 7.477, 22.325], [8.991, 3.888, 16.864], [6.362, 0.476, 22.325], [5.012, 3.354, 17.838], [7.476, 5.726, 22.039], [10.244, 7.482, 23.796], [1.007, 7.479, 20.172], [3.698, 2.226, 23.427], [4.948, 2.232, 21.843], [4.993, 3.981, 23.798], [4.994, 0.478, 23.797], [4.946, 5.735, 21.842], [7.43, 8.605, 16.687], [3.089, 7.473, 15.576], [7.105, 2.176, 18.236], [5.525, 9.399, 16.54], [6.283, 5.82, 13.166], [2.332, 3.347, 11.742], [0.338, 2.847, 15.032], [9.674, 1.735, 11.135], [3.397, 9.318, 12.227], [6.513, 4.307, 16.096], [7.75, 1.881, 15.555], [1.157, 0.106, 11.853], [0.945, 0.439, 20.197], [8.616, 3.915, 19.687], [4.635, 8.976, 19.913], [8.957, 7.584, 19.885], [0.625, 9.548, 16.109], [1.976, 2.075, 15.232], [7.822, 0.331, 14.43], [1.537, 3.359, 17.621], [9.495, 0.089, 15.461], [6.124, 7.442, 20.262], [10.061, 5.659, 16.387]]}, "structure_after_r2SCAN": {"cell_angstrom": [10.5, 10.5, 29.0], "elements": "O Si O Si O O O Si Si Si Si O O O O O O O Si O O O O O O O O Si Si O O O Si Si Si Si O O O O O Si O Si Si O O Si O O O Si Si Si O O Si O O O O O O O O O O Si Si O O Si O O O Hf Hf O O O O Hf Hf O O Hf O O O Hf Hf O Hf O O O O O O Hf Hf Hf O Hf Hf O O O O O O O O O Hf Hf Hf O O O O Hf Hf O O O Hf O O Hf O Hf Hf O Hf O O O O Hf O O O O O Ti O Ti O Yb O O O O O O O O Ti O Ti Ti Ti O O O Yb", "tags": "00011100100010000111001100100010110000110000111000011111110011111011111012211122112222122111112111222211121111111112222122222211112121212212222211111111111111111111111", "positions_angstrom": [[5.39, 8.342, 5.78], [2.246, 3.444, 5.864], [2.34, 6.485, 7.848], [3.789, 8.196, 11.083], [8.922, 5.227, 10.551], [3.577, 4.994, 18.372], [1.194, 2.421, 5.146], [0.856, 8.887, 6.362], [7.592, 4.486, 10.069], [4.861, 2.137, 6.478], [2.404, 6.354, 6.219], [0.125, 1.775, 7.471], [7.858, 1.145, 12.804], [1.341, 10.381, 5.925], [5.27, 7.155, 8.095], [6.27, 3.005, 6.49], [5.158, 4.375, 8.339], [3.052, 3.789, 9.848], [0.317, 0.638, 10.607], [4.27, 6.791, 11.738], [3.773, 2.955, 5.571], [7.704, 4.504, 8.374], [4.345, 5.322, 14.857], [3.742, 2.662, 16.19], [3.962, 6.274, 5.85], [1.108, 8.76, 7.96], [2.557, 7.987, 10.033], [6.443, 4.4, 7.343], [5.823, 9.786, 6.394], [7.312, 9.922, 5.805], [7.58, 0.386, 10.3], [1.628, 7.661, 5.624], [5.376, 5.611, 11.927], [4.223, 3.932, 13.995], [0.986, 2.712, 8.451], [5.941, 8.342, 8.951], [6.418, 5.698, 6.351], [5.719, 9.681, 8.022], [3.361, 1.488, 11.659], [10.197, 7.811, 15.805], [4.353, 1.982, 8.03], [0.433, 1.247, 5.968], [5.031, 0.62, 5.92], [8.786, 10.09, 6.357], [8.1, 1.594, 11.276], [2.069, 6.246, 16.232], [2.555, 0.678, 14.021], [1.553, 7.498, 8.861], [9.752, 8.802, 6.094], [9.444, 0.815, 5.506], [1.853, 4.984, 5.529], [8.655, 7.95, 15.347], [10.51, 5.154, 10.194], [3.52, 3.391, 17.736], [9.96, 9.831, 10.076], [8.269, 8.847, 14.072], [2.717, 0.269, 12.445], [5.107, 8.648, 10.269], [0.121, 3.906, 9.098], [8.699, 10.322, 7.973], [7.552, 8.398, 9.328], [6.259, 5.302, 10.582], [4.382, 4.354, 12.351], [0.359, 6.595, 9.473], [1.301, 1.581, 9.625], [2.088, 3.343, 7.463], [0.905, 4.797, 11.446], [8.434, 9.795, 9.464], [4.01, 3.373, 8.748], [2.7, 3.412, 13.928], [7.451, 2.982, 10.695], [5.295, 6.881, 6.494], [2.196, 8.696, 15.071], [8.045, 0.286, 23.799], [7.717, 9.036, 21.986], [2.299, 6.899, 18.342], [5.366, 1.503, 19.126], [6.233, 3.917, 20.068], [10.486, 0.291, 23.748], [5.188, 9.042, 21.789], [8.307, 6.36, 15.198], [6.34, 5.859, 15.109], [1.354, 3.786, 22.274], [2.794, 3.785, 23.801], [5.235, 7.29, 23.748], [9.191, 5.536, 23.374], [6.324, 5.925, 18.078], [8.045, 3.786, 23.803], [2.468, 2.036, 21.986], [8.572, 1.556, 19.763], [5.131, 5.544, 19.655], [5.359, 0.57, 17.261], [5.988, 2.184, 15.982], [3.85, 7.264, 19.704], [2.795, 0.285, 23.8], [5.362, 2.821, 14.211], [6.762, 0.552, 20.228], [9.019, 10.13, 19.311], [7.717, 2.037, 21.987], [3.939, 5.535, 23.375], [3.94, 9.034, 23.374], [6.604, 3.787, 22.276], [3.662, 8.037, 17.208], [10.069, 5.437, 19.743], [7.644, 7.5, 18.591], [2.467, 9.036, 21.986], [3.498, 2.384, 19.128], [6.319, -0.075, 15.093], [10.176, 1.764, 18.466], [1.078, 3.872, 20.215], [1.374, 0.676, 16.501], [6.058, 8.847, 18.353], [4.186, -0.139, 19.589], [5.426, 7.688, 15.468], [1.452, 2.169, 19.327], [1.354, 0.286, 22.275], [9.191, 2.036, 23.376], [10.486, 3.791, 23.745], [10.44, 2.043, 21.79], [1.055, 8.672, 17.883], [8.046, 7.286, 23.8], [1.355, 7.286, 22.272], [9.19, 9.036, 23.375], [2.795, 7.284, 23.798], [10.439, 9.045, 21.789], [10.438, 5.545, 21.789], [10.602, 9.068, 19.701], [0.754, 5.628, 18.203], [8.76, 5.884, 17.97], [7.542, 4.15, 18.03], [2.467, 5.534, 21.986], [9.868, 1.874, 16.439], [6.604, 7.286, 22.274], [9.226, 3.731, 16.842], [6.604, 0.285, 22.274], [5.309, 3.186, 17.79], [7.718, 5.535, 21.988], [10.486, 7.291, 23.745], [1.245, 7.27, 20.133], [3.94, 2.035, 23.376], [5.19, 2.042, 21.792], [5.235, 3.79, 23.747], [5.236, 0.288, 23.746], [5.188, 5.545, 21.791], [7.732, 8.478, 16.653], [3.343, 7.334, 15.594], [7.41, 2.055, 18.255], [5.846, 9.287, 16.519], [6.393, 5.823, 13.147], [2.395, 3.363, 11.808], [0.516, 2.731, 15.081], [9.717, 1.739, 11.077], [3.419, 9.295, 12.202], [6.759, 4.15, 16.039], [7.985, 1.718, 15.569], [1.188, 0.092, 11.828], [1.218, 0.253, 20.156], [8.851, 3.816, 19.674], [4.896, 8.797, 19.86], [9.208, 7.435, 19.817], [0.869, 9.39, 16.112], [2.165, 1.972, 15.303], [8.06, 0.199, 14.397], [1.841, 3.138, 17.556], [9.723, -0.055, 15.486], [6.391, 7.239, 20.215], [10.309, 5.491, 16.347]]}, "run_times": ["melt and quench of 2 cells with the learned potential PET-MAD, 64 runs (167 atoms): 2,597 to 5,814 s each on 4 vCPUs (AMD EPYC, Intel Xeon).", "r²SCAN relaxation in VASP, 128 runs (167 atoms): 1,083 to 16,173 s each on 16 vCPUs (AMD EPYC, Intel Xeon).", "HSE06 single point in VASP, 4 runs (167 atoms): 1,856 to 2,210 s each on 16 vCPUs (AMD EPYC, Intel Xeon)."]}